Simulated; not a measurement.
{"series": "on several surfaces: ScCp₃ binds at X–H and loses Cp as CpH", "what_changes": "the surface", "about": "These values are gathered from the members' own records, and the series may have further members that aren't given here. A pair of members is compared in the methods that have both. The methods disagree on it if two put it in opposite orders, each by more than any stated margin, and it's otherwise too close to tell if one is within that margin. Signs are counted likewise. A percentage is null where the mean size is within the margin. Agreement between methods doesn't show that they're right.", "quantities": [{"quantity": "the barrier from the lowest earlier minimum on the surface to the saddle, in eV", "methods_and_checks": [{"for": ["hydroxylated α-Al₂O₃(0001), with 15.3 bridging OH per nm²"], "about": "Plane-wave PAW DFT on slabs in VASP 6.6.1, with no zero-point terms. A learned potential proposed the structures, r²SCAN+rVV10 converged them, and any other method is a single point on those. This sort of step missed our check against measurements. Against 4 measured apparent activation energies, of silanes with silica's OH and of water with Al–CH₃, with zero-point terms added, r²SCAN+rVV10 was off by 0.27 eV on average (31% of their mean size), and too low in 2. On the same structures the error was 0.26 eV (30%) in HSE06-D3(BJ), 0.28 eV (33%) in rev-vdW-DF2, 0.48 eV (56%) in RPBE. Of 5 differences over 0.3 eV between those cases, r²SCAN+rVV10 had the right sign in 3, and was off by 0.45 eV (55%) on average. One reference was measured in supercritical CO₂, and one is our slope through two measured rates. No barrier of a metal precursor, or on a nitride, was checked. As a rough test of energies, one molecule's ligand exchanges in r²SCAN+rVV10 released this share of a whole cycle's measured heat, which includes the film's condensation: 72% for Al₂O₃. These checks, and any counts of repeated searches, are from calculations in our DFT code, another code. On our DFT code's structures for 81 cases, VASP's barriers and energies differed from that code's by a mean 0.016 eV in r²SCAN+rVV10 (1.4% of their mean size), by 0.009 eV or less in HSE06-D3(BJ) and RPBE (under 1%), and by 0.031 eV in rev-vdW-DF2 (3%). In the 38 quickest of 64 cases that were repeated whole, r²SCAN+rVV10's values differed by a median 0.013 eV (1%). But three of those searches ended with another path or site, and had values up to fourfold, or 1.5 eV, apart. RPBE has no dispersion term, so can put a state that dispersion binds, as it does a large adsorbed molecule, far too high. The methods' agreement is therefore also counted without it."}, {"for": ["α-cristobalite SiO₂(101) with 4.9 single silanols per nm²", "β-Si₃N₄(0001) with 6.0 NH₂ and 6.0 NH per nm²"], "about": "Plane-wave PAW DFT on slabs in VASP 6.6.1, with no zero-point terms. A learned potential proposed the structures, r²SCAN+rVV10 converged them, and any other method is a single point on those. This sort of step missed our check against measurements. Against 4 measured apparent activation energies, of silanes with silica's OH and of water with Al–CH₃, with zero-point terms added, r²SCAN+rVV10 was off by 0.27 eV on average (31% of their mean size), and too low in 2. On the same structures the error was 0.26 eV (30%) in HSE06-D3(BJ), 0.28 eV (33%) in rev-vdW-DF2, 0.48 eV (56%) in RPBE. Of 5 differences over 0.3 eV between those cases, r²SCAN+rVV10 had the right sign in 3, and was off by 0.45 eV (55%) on average. One reference was measured in supercritical CO₂, and one is our slope through two measured rates. No barrier of a metal precursor, or on a nitride, was checked. As a rough test of energies, one molecule's ligand exchanges in r²SCAN+rVV10 released this share of a whole cycle's measured heat, which includes the film's condensation: 72% for Al₂O₃. These checks, and any counts of repeated searches, are from calculations in our DFT code, another code. On our DFT code's structures for 81 cases, VASP's barriers and energies differed from that code's by a mean 0.016 eV in r²SCAN+rVV10 (1.4% of their mean size), by 0.009 eV or less in HSE06-D3(BJ) and RPBE (under 1%), and by 0.031 eV in rev-vdW-DF2 (3%). In the 38 quickest of 64 cases that were repeated whole, r²SCAN+rVV10's values differed by a median 0.013 eV (1%). But three of those searches ended with another path or site, and had values up to fourfold, or 1.5 eV, apart. RPBE has no dispersion term, so can put a state that dispersion binds, as it does a large adsorbed molecule, far too high. The methods' agreement is therefore also counted without it. A value “on a cluster” is a hybrid's on the slab, corrected to the named method on a cluster that is cut from it, and so isn't independent of that hybrid's."}], "members": [{"member": "hydroxylated α-Al₂O₃(0001), with 15.3 bridging OH per nm²", "note": "Its own record lists a doubt. Its saddle is very loose, or another motion's.", "r²SCAN+rVV10": 0.92, "HSE06-D3(BJ)": 0.98, "rev-vdW-DF2": 0.92, "RPBE": 1.78}, {"member": "α-cristobalite SiO₂(101) with 4.9 single silanols per nm²", "r²SCAN+rVV10": 0.3, "HSE06-D3(BJ)": 0.36, "rev-vdW-DF2": 0.27, "RPBE": 0.39, "ωB97M-V on a cluster": 0.4}, {"member": "β-Si₃N₄(0001) with 6.0 NH₂ and 6.0 NH per nm²", "r²SCAN+rVV10": 1.52, "HSE06-D3(BJ)": 1.61, "rev-vdW-DF2": 1.44, "RPBE": 1.59, "ωB97M-V on a cluster": 1.74}], "agreement": {"margin": 0.03, "all methods but RPBE and ωB97M-V on a cluster": {"on_each_member's_sign": {"agree": 3, "disagree": 0}, "on_each_pair's_order": {"agree": 3, "disagree": 0}}, "all methods": {"on_each_member's_sign": {"agree": 3, "disagree": 0}, "on_each_pair's_order": {"agree": 2, "disagree": 1}}, "HSE06-D3(BJ) against r²SCAN+rVV10": {"on_each_member's_sign": {"agree": 3, "disagree": 0}, "on_each_pair's_order": {"agree": 3, "disagree": 0}, "mean_difference": 0.07, "mean_absolute_difference_as_percent_of_the_mean_size": 7.7, "mean_absolute_difference_in_changes_between_members_as_percent_of_their_mean_size": 2.5}, "rev-vdW-DF2 against r²SCAN+rVV10": {"on_each_member's_sign": {"agree": 3, "disagree": 0}, "on_each_pair's_order": {"agree": 3, "disagree": 0}, "mean_difference": -0.0367, "mean_absolute_difference_as_percent_of_the_mean_size": 4.0, "mean_absolute_difference_in_changes_between_members_as_percent_of_their_mean_size": 6.6}, "RPBE against r²SCAN+rVV10": {"on_each_member's_sign": {"agree": 3, "disagree": 0}, "on_each_pair's_order": {"agree": 2, "disagree": 1}, "mean_difference": 0.34, "mean_absolute_difference_as_percent_of_the_mean_size": 37.2, "mean_absolute_difference_in_changes_between_members_as_percent_of_their_mean_size": 64.8}, "ωB97M-V on a cluster against r²SCAN+rVV10": {"on_each_member's_sign": {"agree": 2, "disagree": 0}, "on_each_pair's_order": {"agree": 1, "disagree": 0}, "mean_difference": 0.16, "mean_absolute_difference_as_percent_of_the_mean_size": 17.6, "mean_absolute_difference_in_changes_between_members_as_percent_of_their_mean_size": 9.8}}}, {"quantity": "the largest rise on the whole way from the reactants to the products, any desorption included, in eV", "methods_and_checks": [{"for": ["hydroxylated α-Al₂O₃(0001), with 15.3 bridging OH per nm²"], "about": "Plane-wave PAW DFT on slabs in VASP 6.6.1, with no zero-point terms. A learned potential proposed the structures, r²SCAN+rVV10 converged them, and any other method is a single point on those. This sort of step missed our check against measurements. Against 4 measured apparent activation energies, of silanes with silica's OH and of water with Al–CH₃, with zero-point terms added, r²SCAN+rVV10 was off by 0.27 eV on average (31% of their mean size), and too low in 2. On the same structures the error was 0.26 eV (30%) in HSE06-D3(BJ), 0.28 eV (33%) in rev-vdW-DF2, 0.48 eV (56%) in RPBE. Of 5 differences over 0.3 eV between those cases, r²SCAN+rVV10 had the right sign in 3, and was off by 0.45 eV (55%) on average. One reference was measured in supercritical CO₂, and one is our slope through two measured rates. No barrier of a metal precursor, or on a nitride, was checked. As a rough test of energies, one molecule's ligand exchanges in r²SCAN+rVV10 released this share of a whole cycle's measured heat, which includes the film's condensation: 72% for Al₂O₃. These checks, and any counts of repeated searches, are from calculations in our DFT code, another code. On our DFT code's structures for 81 cases, VASP's barriers and energies differed from that code's by a mean 0.016 eV in r²SCAN+rVV10 (1.4% of their mean size), by 0.009 eV or less in HSE06-D3(BJ) and RPBE (under 1%), and by 0.031 eV in rev-vdW-DF2 (3%). In the 38 quickest of 64 cases that were repeated whole, r²SCAN+rVV10's values differed by a median 0.013 eV (1%). But three of those searches ended with another path or site, and had values up to fourfold, or 1.5 eV, apart. RPBE has no dispersion term, so can put a state that dispersion binds, as it does a large adsorbed molecule, far too high. The methods' agreement is therefore also counted without it."}, {"for": ["α-cristobalite SiO₂(101) with 4.9 single silanols per nm²", "β-Si₃N₄(0001) with 6.0 NH₂ and 6.0 NH per nm²"], "about": "Plane-wave PAW DFT on slabs in VASP 6.6.1, with no zero-point terms. A learned potential proposed the structures, r²SCAN+rVV10 converged them, and any other method is a single point on those. This sort of step missed our check against measurements. Against 4 measured apparent activation energies, of silanes with silica's OH and of water with Al–CH₃, with zero-point terms added, r²SCAN+rVV10 was off by 0.27 eV on average (31% of their mean size), and too low in 2. On the same structures the error was 0.26 eV (30%) in HSE06-D3(BJ), 0.28 eV (33%) in rev-vdW-DF2, 0.48 eV (56%) in RPBE. Of 5 differences over 0.3 eV between those cases, r²SCAN+rVV10 had the right sign in 3, and was off by 0.45 eV (55%) on average. One reference was measured in supercritical CO₂, and one is our slope through two measured rates. No barrier of a metal precursor, or on a nitride, was checked. As a rough test of energies, one molecule's ligand exchanges in r²SCAN+rVV10 released this share of a whole cycle's measured heat, which includes the film's condensation: 72% for Al₂O₃. These checks, and any counts of repeated searches, are from calculations in our DFT code, another code. On our DFT code's structures for 81 cases, VASP's barriers and energies differed from that code's by a mean 0.016 eV in r²SCAN+rVV10 (1.4% of their mean size), by 0.009 eV or less in HSE06-D3(BJ) and RPBE (under 1%), and by 0.031 eV in rev-vdW-DF2 (3%). In the 38 quickest of 64 cases that were repeated whole, r²SCAN+rVV10's values differed by a median 0.013 eV (1%). But three of those searches ended with another path or site, and had values up to fourfold, or 1.5 eV, apart. RPBE has no dispersion term, so can put a state that dispersion binds, as it does a large adsorbed molecule, far too high. The methods' agreement is therefore also counted without it. A value “on a cluster” is a hybrid's on the slab, corrected to the named method on a cluster that is cut from it, and so isn't independent of that hybrid's."}], "members": [{"member": "hydroxylated α-Al₂O₃(0001), with 15.3 bridging OH per nm²", "note": "Its own record lists a doubt. Its saddle is very loose, or another motion's.", "r²SCAN+rVV10": 0.92, "HSE06-D3(BJ)": 0.98, "rev-vdW-DF2": 0.92, "RPBE": 2.24}, {"member": "α-cristobalite SiO₂(101) with 4.9 single silanols per nm²", "r²SCAN+rVV10": 0.58, "HSE06-D3(BJ)": 0.54, "rev-vdW-DF2": 0.51, "RPBE": 0.78, "ωB97M-V on a cluster": 0.61}, {"member": "β-Si₃N₄(0001) with 6.0 NH₂ and 6.0 NH per nm²", "r²SCAN+rVV10": 1.52, "HSE06-D3(BJ)": 1.61, "rev-vdW-DF2": 1.44, "RPBE": 2.55, "ωB97M-V on a cluster": 1.74}], "agreement": {"margin": 0.03, "all methods but RPBE and ωB97M-V on a cluster": {"on_each_member's_sign": {"agree": 3, "disagree": 0}, "on_each_pair's_order": {"agree": 3, "disagree": 0}}, "all methods": {"on_each_member's_sign": {"agree": 3, "disagree": 0}, "on_each_pair's_order": {"agree": 3, "disagree": 0}}, "HSE06-D3(BJ) against r²SCAN+rVV10": {"on_each_member's_sign": {"agree": 3, "disagree": 0}, "on_each_pair's_order": {"agree": 3, "disagree": 0}, "mean_difference": 0.0367, "mean_absolute_difference_as_percent_of_the_mean_size": 6.3, "mean_absolute_difference_in_changes_between_members_as_percent_of_their_mean_size": 13.8}, "rev-vdW-DF2 against r²SCAN+rVV10": {"on_each_member's_sign": {"agree": 3, "disagree": 0}, "on_each_pair's_order": {"agree": 3, "disagree": 0}, "mean_difference": -0.05, "mean_absolute_difference_as_percent_of_the_mean_size": 5.0, "mean_absolute_difference_in_changes_between_members_as_percent_of_their_mean_size": 8.5}, "RPBE against r²SCAN+rVV10": {"on_each_member's_sign": {"agree": 3, "disagree": 0}, "on_each_pair's_order": {"agree": 3, "disagree": 0}, "mean_difference": 0.85, "mean_absolute_difference_as_percent_of_the_mean_size": 84.4, "mean_absolute_difference_in_changes_between_members_as_percent_of_their_mean_size": 119.1}, "ωB97M-V on a cluster against r²SCAN+rVV10": {"on_each_member's_sign": {"agree": 2, "disagree": 0}, "on_each_pair's_order": {"agree": 1, "disagree": 0}, "mean_difference": 0.125, "mean_absolute_difference_as_percent_of_the_mean_size": 11.9, "mean_absolute_difference_in_changes_between_members_as_percent_of_their_mean_size": 20.2}}}, {"quantity": "the saddle's energy from the gas, in eV", "methods_and_checks": [{"for": ["hydroxylated α-Al₂O₃(0001), with 15.3 bridging OH per nm²"], "about": "Plane-wave PAW DFT on slabs in VASP 6.6.1, with no zero-point terms. A learned potential proposed the structures, r²SCAN+rVV10 converged them, and any other method is a single point on those. This sort of step missed our check against measurements. Against 4 measured apparent activation energies, of silanes with silica's OH and of water with Al–CH₃, with zero-point terms added, r²SCAN+rVV10 was off by 0.27 eV on average (31% of their mean size), and too low in 2. On the same structures the error was 0.26 eV (30%) in HSE06-D3(BJ), 0.28 eV (33%) in rev-vdW-DF2, 0.48 eV (56%) in RPBE. Of 5 differences over 0.3 eV between those cases, r²SCAN+rVV10 had the right sign in 3, and was off by 0.45 eV (55%) on average. One reference was measured in supercritical CO₂, and one is our slope through two measured rates. No barrier of a metal precursor, or on a nitride, was checked. As a rough test of energies, one molecule's ligand exchanges in r²SCAN+rVV10 released this share of a whole cycle's measured heat, which includes the film's condensation: 72% for Al₂O₃. These checks, and any counts of repeated searches, are from calculations in our DFT code, another code. On our DFT code's structures for 81 cases, VASP's barriers and energies differed from that code's by a mean 0.016 eV in r²SCAN+rVV10 (1.4% of their mean size), by 0.009 eV or less in HSE06-D3(BJ) and RPBE (under 1%), and by 0.031 eV in rev-vdW-DF2 (3%). In the 38 quickest of 64 cases that were repeated whole, r²SCAN+rVV10's values differed by a median 0.013 eV (1%). But three of those searches ended with another path or site, and had values up to fourfold, or 1.5 eV, apart. RPBE has no dispersion term, so can put a state that dispersion binds, as it does a large adsorbed molecule, far too high. The methods' agreement is therefore also counted without it."}, {"for": ["α-cristobalite SiO₂(101) with 4.9 single silanols per nm²", "β-Si₃N₄(0001) with 6.0 NH₂ and 6.0 NH per nm²"], "about": "Plane-wave PAW DFT on slabs in VASP 6.6.1, with no zero-point terms. A learned potential proposed the structures, r²SCAN+rVV10 converged them, and any other method is a single point on those. This sort of step missed our check against measurements. Against 4 measured apparent activation energies, of silanes with silica's OH and of water with Al–CH₃, with zero-point terms added, r²SCAN+rVV10 was off by 0.27 eV on average (31% of their mean size), and too low in 2. On the same structures the error was 0.26 eV (30%) in HSE06-D3(BJ), 0.28 eV (33%) in rev-vdW-DF2, 0.48 eV (56%) in RPBE. Of 5 differences over 0.3 eV between those cases, r²SCAN+rVV10 had the right sign in 3, and was off by 0.45 eV (55%) on average. One reference was measured in supercritical CO₂, and one is our slope through two measured rates. No barrier of a metal precursor, or on a nitride, was checked. As a rough test of energies, one molecule's ligand exchanges in r²SCAN+rVV10 released this share of a whole cycle's measured heat, which includes the film's condensation: 72% for Al₂O₃. These checks, and any counts of repeated searches, are from calculations in our DFT code, another code. On our DFT code's structures for 81 cases, VASP's barriers and energies differed from that code's by a mean 0.016 eV in r²SCAN+rVV10 (1.4% of their mean size), by 0.009 eV or less in HSE06-D3(BJ) and RPBE (under 1%), and by 0.031 eV in rev-vdW-DF2 (3%). In the 38 quickest of 64 cases that were repeated whole, r²SCAN+rVV10's values differed by a median 0.013 eV (1%). But three of those searches ended with another path or site, and had values up to fourfold, or 1.5 eV, apart. RPBE has no dispersion term, so can put a state that dispersion binds, as it does a large adsorbed molecule, far too high. The methods' agreement is therefore also counted without it. A value “on a cluster” is a hybrid's on the slab, corrected to the named method on a cluster that is cut from it, and so isn't independent of that hybrid's."}], "members": [{"member": "hydroxylated α-Al₂O₃(0001), with 15.3 bridging OH per nm²", "note": "Its own record lists a doubt. Its saddle is very loose, or another motion's.", "r²SCAN+rVV10": 0.06, "HSE06-D3(BJ)": -0.21, "rev-vdW-DF2": 0.17, "RPBE": 2.24}, {"member": "α-cristobalite SiO₂(101) with 4.9 single silanols per nm²", "r²SCAN+rVV10": -0.94, "HSE06-D3(BJ)": -0.96, "rev-vdW-DF2": -0.8, "RPBE": 0.78, "ωB97M-V on a cluster": -0.87}, {"member": "β-Si₃N₄(0001) with 6.0 NH₂ and 6.0 NH per nm²", "r²SCAN+rVV10": 0.51, "HSE06-D3(BJ)": 0.47, "rev-vdW-DF2": 0.61, "RPBE": 2.55, "ωB97M-V on a cluster": 0.66}], "agreement": {"margin": 0.03, "all methods but RPBE and ωB97M-V on a cluster": {"on_each_member's_sign": {"agree": 2, "disagree": 1}, "on_each_pair's_order": {"agree": 3, "disagree": 0}}, "all methods": {"on_each_member's_sign": {"agree": 1, "disagree": 2}, "on_each_pair's_order": {"agree": 3, "disagree": 0}}, "HSE06-D3(BJ) against r²SCAN+rVV10": {"on_each_member's_sign": {"agree": 2, "disagree": 1}, "on_each_pair's_order": {"agree": 3, "disagree": 0}, "mean_difference": -0.11, "mean_absolute_difference_as_percent_of_the_mean_size": 21.9, "mean_absolute_difference_in_changes_between_members_as_percent_of_their_mean_size": 17.2}, "rev-vdW-DF2 against r²SCAN+rVV10": {"on_each_member's_sign": {"agree": 3, "disagree": 0}, "on_each_pair's_order": {"agree": 3, "disagree": 0}, "mean_difference": 0.117, "mean_absolute_difference_as_percent_of_the_mean_size": 23.2, "mean_absolute_difference_in_changes_between_members_as_percent_of_their_mean_size": 2.8}, "RPBE against r²SCAN+rVV10": {"on_each_member's_sign": {"agree": 2, "disagree": 1}, "on_each_pair's_order": {"agree": 3, "disagree": 0}, "mean_difference": 1.98, "mean_absolute_difference_as_percent_of_the_mean_size": 393.4, "mean_absolute_difference_in_changes_between_members_as_percent_of_their_mean_size": 31.7}, "ωB97M-V on a cluster against r²SCAN+rVV10": {"on_each_member's_sign": {"agree": 2, "disagree": 0}, "on_each_pair's_order": {"agree": 1, "disagree": 0}, "mean_difference": 0.11, "mean_absolute_difference_as_percent_of_the_mean_size": 15.2, "mean_absolute_difference_in_changes_between_members_as_percent_of_their_mean_size": 5.5}}}, {"quantity": "the adsorption energy, in eV", "methods_and_checks": [{"for": ["hydroxylated α-Al₂O₃(0001), with 15.3 bridging OH per nm²"], "about": "Plane-wave PAW DFT on slabs in VASP 6.6.1, with no zero-point terms. A learned potential proposed the structures, r²SCAN+rVV10 converged them, and any other method is a single point on those. This sort of step missed our check against measurements. Against 4 measured apparent activation energies, of silanes with silica's OH and of water with Al–CH₃, with zero-point terms added, r²SCAN+rVV10 was off by 0.27 eV on average (31% of their mean size), and too low in 2. On the same structures the error was 0.26 eV (30%) in HSE06-D3(BJ), 0.28 eV (33%) in rev-vdW-DF2, 0.48 eV (56%) in RPBE. Of 5 differences over 0.3 eV between those cases, r²SCAN+rVV10 had the right sign in 3, and was off by 0.45 eV (55%) on average. One reference was measured in supercritical CO₂, and one is our slope through two measured rates. No barrier of a metal precursor, or on a nitride, was checked. As a rough test of energies, one molecule's ligand exchanges in r²SCAN+rVV10 released this share of a whole cycle's measured heat, which includes the film's condensation: 72% for Al₂O₃. These checks, and any counts of repeated searches, are from calculations in our DFT code, another code. On our DFT code's structures for 81 cases, VASP's barriers and energies differed from that code's by a mean 0.016 eV in r²SCAN+rVV10 (1.4% of their mean size), by 0.009 eV or less in HSE06-D3(BJ) and RPBE (under 1%), and by 0.031 eV in rev-vdW-DF2 (3%). In the 38 quickest of 64 cases that were repeated whole, r²SCAN+rVV10's values differed by a median 0.013 eV (1%). But three of those searches ended with another path or site, and had values up to fourfold, or 1.5 eV, apart. RPBE has no dispersion term, so can put a state that dispersion binds, as it does a large adsorbed molecule, far too high. The methods' agreement is therefore also counted without it."}, {"for": ["α-cristobalite SiO₂(101) with 4.9 single silanols per nm²", "β-Si₃N₄(0001) with 6.0 NH₂ and 6.0 NH per nm²"], "about": "Plane-wave PAW DFT on slabs in VASP 6.6.1, with no zero-point terms. A learned potential proposed the structures, r²SCAN+rVV10 converged them, and any other method is a single point on those. This sort of step missed our check against measurements. Against 4 measured apparent activation energies, of silanes with silica's OH and of water with Al–CH₃, with zero-point terms added, r²SCAN+rVV10 was off by 0.27 eV on average (31% of their mean size), and too low in 2. On the same structures the error was 0.26 eV (30%) in HSE06-D3(BJ), 0.28 eV (33%) in rev-vdW-DF2, 0.48 eV (56%) in RPBE. Of 5 differences over 0.3 eV between those cases, r²SCAN+rVV10 had the right sign in 3, and was off by 0.45 eV (55%) on average. One reference was measured in supercritical CO₂, and one is our slope through two measured rates. No barrier of a metal precursor, or on a nitride, was checked. As a rough test of energies, one molecule's ligand exchanges in r²SCAN+rVV10 released this share of a whole cycle's measured heat, which includes the film's condensation: 72% for Al₂O₃. These checks, and any counts of repeated searches, are from calculations in our DFT code, another code. On our DFT code's structures for 81 cases, VASP's barriers and energies differed from that code's by a mean 0.016 eV in r²SCAN+rVV10 (1.4% of their mean size), by 0.009 eV or less in HSE06-D3(BJ) and RPBE (under 1%), and by 0.031 eV in rev-vdW-DF2 (3%). In the 38 quickest of 64 cases that were repeated whole, r²SCAN+rVV10's values differed by a median 0.013 eV (1%). But three of those searches ended with another path or site, and had values up to fourfold, or 1.5 eV, apart. RPBE has no dispersion term, so can put a state that dispersion binds, as it does a large adsorbed molecule, far too high. The methods' agreement is therefore also counted without it. A value “on a cluster” is a hybrid's on the slab, corrected to the named method on a cluster that is cut from it, and so isn't independent of that hybrid's."}], "members": [{"member": "hydroxylated α-Al₂O₃(0001), with 15.3 bridging OH per nm²", "note": "Its own record lists a doubt.", "r²SCAN+rVV10": -0.86, "HSE06-D3(BJ)": -1.0, "rev-vdW-DF2": -0.74, "RPBE": 0.45}, {"member": "α-cristobalite SiO₂(101) with 4.9 single silanols per nm²", "note": "In its adsorbed state a ligand has slipped on its centre.", "r²SCAN+rVV10": -1.24, "HSE06-D3(BJ)": -1.33, "rev-vdW-DF2": -1.1, "RPBE": 0.4, "ωB97M-V on a cluster": -1.28}, {"member": "β-Si₃N₄(0001) with 6.0 NH₂ and 6.0 NH per nm²", "note": "In its adsorbed state a ligand has slipped on its centre.", "r²SCAN+rVV10": -1.01, "HSE06-D3(BJ)": -1.14, "rev-vdW-DF2": -0.83, "RPBE": 0.96, "ωB97M-V on a cluster": -1.08}], "agreement": {"margin": 0.03, "all methods but RPBE and ωB97M-V on a cluster": {"on_each_member's_sign": {"agree": 3, "disagree": 0}, "on_each_pair's_order": {"agree": 3, "disagree": 0}}, "all methods": {"on_each_member's_sign": {"agree": 0, "disagree": 3}, "on_each_pair's_order": {"agree": 2, "disagree": 1}}, "HSE06-D3(BJ) against r²SCAN+rVV10": {"on_each_member's_sign": {"agree": 3, "disagree": 0}, "on_each_pair's_order": {"agree": 3, "disagree": 0}, "mean_difference": -0.12, "mean_absolute_difference_as_percent_of_the_mean_size": 11.6, "mean_absolute_difference_in_changes_between_members_as_percent_of_their_mean_size": 13.2}, "rev-vdW-DF2 against r²SCAN+rVV10": {"on_each_member's_sign": {"agree": 3, "disagree": 0}, "on_each_pair's_order": {"agree": 3, "disagree": 0}, "mean_difference": 0.147, "mean_absolute_difference_as_percent_of_the_mean_size": 14.1, "mean_absolute_difference_in_changes_between_members_as_percent_of_their_mean_size": 15.8}, "RPBE against r²SCAN+rVV10": {"on_each_member's_sign": {"agree": 0, "disagree": 3}, "on_each_pair's_order": {"agree": 2, "disagree": 1}, "mean_difference": 1.64, "mean_absolute_difference_as_percent_of_the_mean_size": 158.2, "mean_absolute_difference_in_changes_between_members_as_percent_of_their_mean_size": 173.7}, "ωB97M-V on a cluster against r²SCAN+rVV10": {"on_each_member's_sign": {"agree": 2, "disagree": 0}, "on_each_pair's_order": {"agree": 1, "disagree": 0}, "mean_difference": -0.055, "mean_absolute_difference_as_percent_of_the_mean_size": 4.9, "mean_absolute_difference_in_changes_between_members_as_percent_of_their_mean_size": 13.0}}}, {"quantity": "the reaction energy, in eV", "methods_and_checks": [{"for": ["hydroxylated α-Al₂O₃(0001), with 15.3 bridging OH per nm²"], "about": "Plane-wave PAW DFT on slabs in VASP 6.6.1, with no zero-point terms. A learned potential proposed the structures, r²SCAN+rVV10 converged them, and any other method is a single point on those. This sort of step missed our check against measurements. Against 4 measured apparent activation energies, of silanes with silica's OH and of water with Al–CH₃, with zero-point terms added, r²SCAN+rVV10 was off by 0.27 eV on average (31% of their mean size), and too low in 2. On the same structures the error was 0.26 eV (30%) in HSE06-D3(BJ), 0.28 eV (33%) in rev-vdW-DF2, 0.48 eV (56%) in RPBE. Of 5 differences over 0.3 eV between those cases, r²SCAN+rVV10 had the right sign in 3, and was off by 0.45 eV (55%) on average. One reference was measured in supercritical CO₂, and one is our slope through two measured rates. No barrier of a metal precursor, or on a nitride, was checked. As a rough test of energies, one molecule's ligand exchanges in r²SCAN+rVV10 released this share of a whole cycle's measured heat, which includes the film's condensation: 72% for Al₂O₃. These checks, and any counts of repeated searches, are from calculations in our DFT code, another code. On our DFT code's structures for 81 cases, VASP's barriers and energies differed from that code's by a mean 0.016 eV in r²SCAN+rVV10 (1.4% of their mean size), by 0.009 eV or less in HSE06-D3(BJ) and RPBE (under 1%), and by 0.031 eV in rev-vdW-DF2 (3%). In the 38 quickest of 64 cases that were repeated whole, r²SCAN+rVV10's values differed by a median 0.013 eV (1%). But three of those searches ended with another path or site, and had values up to fourfold, or 1.5 eV, apart. RPBE has no dispersion term, so can put a state that dispersion binds, as it does a large adsorbed molecule, far too high. The methods' agreement is therefore also counted without it."}, {"for": ["α-cristobalite SiO₂(101) with 4.9 single silanols per nm²", "β-Si₃N₄(0001) with 6.0 NH₂ and 6.0 NH per nm²"], "about": "Plane-wave PAW DFT on slabs in VASP 6.6.1, with no zero-point terms. A learned potential proposed the structures, r²SCAN+rVV10 converged them, and any other method is a single point on those. This sort of step missed our check against measurements. Against 4 measured apparent activation energies, of silanes with silica's OH and of water with Al–CH₃, with zero-point terms added, r²SCAN+rVV10 was off by 0.27 eV on average (31% of their mean size), and too low in 2. On the same structures the error was 0.26 eV (30%) in HSE06-D3(BJ), 0.28 eV (33%) in rev-vdW-DF2, 0.48 eV (56%) in RPBE. Of 5 differences over 0.3 eV between those cases, r²SCAN+rVV10 had the right sign in 3, and was off by 0.45 eV (55%) on average. One reference was measured in supercritical CO₂, and one is our slope through two measured rates. No barrier of a metal precursor, or on a nitride, was checked. As a rough test of energies, one molecule's ligand exchanges in r²SCAN+rVV10 released this share of a whole cycle's measured heat, which includes the film's condensation: 72% for Al₂O₃. These checks, and any counts of repeated searches, are from calculations in our DFT code, another code. On our DFT code's structures for 81 cases, VASP's barriers and energies differed from that code's by a mean 0.016 eV in r²SCAN+rVV10 (1.4% of their mean size), by 0.009 eV or less in HSE06-D3(BJ) and RPBE (under 1%), and by 0.031 eV in rev-vdW-DF2 (3%). In the 38 quickest of 64 cases that were repeated whole, r²SCAN+rVV10's values differed by a median 0.013 eV (1%). But three of those searches ended with another path or site, and had values up to fourfold, or 1.5 eV, apart. RPBE has no dispersion term, so can put a state that dispersion binds, as it does a large adsorbed molecule, far too high. The methods' agreement is therefore also counted without it. A value “on a cluster” is a hybrid's on the slab, corrected to the named method on a cluster that is cut from it, and so isn't independent of that hybrid's."}], "members": [{"member": "hydroxylated α-Al₂O₃(0001), with 15.3 bridging OH per nm²", "note": "Its own record lists a doubt.", "r²SCAN+rVV10": -0.83, "HSE06-D3(BJ)": -1.1, "rev-vdW-DF2": -0.8, "RPBE": 0.12}, {"member": "α-cristobalite SiO₂(101) with 4.9 single silanols per nm²", "r²SCAN+rVV10": -1.3, "HSE06-D3(BJ)": -1.31, "rev-vdW-DF2": -1.25, "RPBE": -0.45}, {"member": "β-Si₃N₄(0001) with 6.0 NH₂ and 6.0 NH per nm²", "r²SCAN+rVV10": 0.03, "HSE06-D3(BJ)": -0.16, "rev-vdW-DF2": 0.04, "RPBE": 0.67}], "agreement": {"margin": 0.03, "all methods but RPBE": {"on_each_member's_sign": {"agree": 2, "disagree": 1}, "on_each_pair's_order": {"agree": 3, "disagree": 0}}, "all methods": {"on_each_member's_sign": {"agree": 1, "disagree": 2}, "on_each_pair's_order": {"agree": 3, "disagree": 0}}, "HSE06-D3(BJ) against r²SCAN+rVV10": {"on_each_member's_sign": {"agree": 2, "disagree": 0, "too_close_to_tell": 1}, "on_each_pair's_order": {"agree": 3, "disagree": 0}, "mean_difference": -0.157, "mean_absolute_difference_as_percent_of_the_mean_size": 21.8, "mean_absolute_difference_in_changes_between_members_as_percent_of_their_mean_size": 19.5}, "rev-vdW-DF2 against r²SCAN+rVV10": {"on_each_member's_sign": {"agree": 2, "disagree": 0, "too_close_to_tell": 1}, "on_each_pair's_order": {"agree": 3, "disagree": 0}, "mean_difference": 0.03, "mean_absolute_difference_as_percent_of_the_mean_size": 4.2, "mean_absolute_difference_in_changes_between_members_as_percent_of_their_mean_size": 3.0}, "RPBE against r²SCAN+rVV10": {"on_each_member's_sign": {"agree": 1, "disagree": 1, "too_close_to_tell": 1}, "on_each_pair's_order": {"agree": 3, "disagree": 0}, "mean_difference": 0.813, "mean_absolute_difference_as_percent_of_the_mean_size": 113.0, "mean_absolute_difference_in_changes_between_members_as_percent_of_their_mean_size": 23.3}}}]}